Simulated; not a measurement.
{"formula": "Fe5Rh4Ir", "space_group": "P4/mmm", "property": "orbital make-up of the electronic states", "method": {"name": "r²SCAN, with Löwdin's projections of the states", "program": "our DFT code", "known_error": "In our tests on 61 crystals, our DFT code and VASP agreed within 0.05 eV on a centre and 1 point on a share nine times in ten, but another choice of orbitals often changes a share by 10 to 60% of itself, and typically moves a centre by 0.1 eV, or by 0.3 for an early metal's d and 0.7 for a metal's p."}, "notes": ["Our DFT code projects the states on free atoms' orbitals, made orthogonal by Löwdin's method, and our own script averages over energy, so counts and shares are approximate.", "A shell's centre is the mean energy of the middle 80% of its filled states, over all its element's atoms, and its marks are the means around their 10% and 90% points. Its count includes its share of the bonds, so a formally empty shell has one too.", "Energies are from the Fermi level, and states are counted down to −12 eV. A shell may have gaps between its marks, so its centre is a mean and needn't be a level. Weight in a distant band can pull a mark far out, and the centre too.", "Densities of states are of both spins, and are converged to about 5%, except beside narrow peaks and in dips. Those at the Fermi level are averaged over about 0.1 eV, so beside a steep edge they take in its tail.", "The rest of the states lies in shells that aren't named, such as most elements' outer s, or in no orbital, as between the atoms. Most metals' empty p shells aren't projected on, so their neighbours' counts and shares take in part of that weight.", "These states are calculated without spin–orbit coupling, which would split Ir 5d.", "The remaining notes are on the crystal's structure and ground state.", "r²SCAN puts the magnetic metals Cr, Fe and Co too low in energy beside many of their compounds, so one that has been made can seem unstable, most of all where that element is among its competing phases.", "The magnetic orders were compared without spin–orbit coupling, which is strong on Rh and Ir, and can change which is lowest.", "r²SCAN can give a metal moments that are too large, or that the real one lacks, and can choose the wrong order."], "values": {"filled_shells": {"Fe 3d": {"electrons_per_atom": 6.4, "centre_eV": -4.05, "lower_mark_eV": -5.9, "upper_mark_eV": -1.6}, "Rh 4d": {"electrons_per_atom": 8.4, "centre_eV": -3.36, "lower_mark_eV": -5.7, "upper_mark_eV": -1.6}, "Ir 5d": {"electrons_per_atom": 8.1, "centre_eV": -3.53, "lower_mark_eV": -6.1, "upper_mark_eV": -1.3}}, "states_at_the_fermi_level_per_eV_per_atom": 0.84, "mean_states_per_eV_per_atom_in_ranges_from_the_fermi_level": {"−1.5 to 0 eV": 0.5, "−0.3 to 0 eV": 0.5, "0 to 0.3 eV": 1.05, "0 to 1.5 eV": 1.26}, "shares_at_the_fermi_level_percent": {"Fe 3d": 77, "Rh 4d": 13, "Ir 5d": 3, "the rest": 8}, "states_at_the_fermi_level_per_eV_per_atom_of_its_element": {"Fe 3d": 1.29, "Rh 4d": 0.27, "Ir 5d": 0.23}}, "structure": {"cell": {"a": 2.994, "c": 14.99}, "sites": [["Fe", "1a", 0, 0, 0], ["Fe", "2g", 0, 0, 0.1995], ["Fe", "2g", 0, 0, 0.3992], ["Rh", "2h", 0.5, 0.5, 0.0998], ["Rh", "2h", 0.5, 0.5, 0.2988], ["Ir", "1d", 0.5, 0.5, 0.5]], "relaxed_in": "r²SCAN", "starting_structure": "a calculated one from the Alexandria database"}, "ground_state": {"method": "r²SCAN", "program": "our DFT code", "energy_above_hull_meV_per_atom": 12, "magnetic_order": "ferromagnetic"}, "notes_on_the_results": {"notes": ["Within 1.5 eV of the Fermi level the density of states, per eV and atom and averaged over about 0.1 eV, is highest (1.46) at +1.10 eV. Within 1.5 eV of the Fermi level it is lowest (0.16) at −0.50 eV."]}, "run_times": {"this_property": ["Our DFT code, r²SCAN single point with density of states (10 atoms, 432 k-points, 2,420-point k-mesh for the density of states, spin-polarised): 48 s on 16 vCPUs (Intel Xeon)."]}}